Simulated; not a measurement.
{"formula": "Tl2PuBr6", "space_group": "P2_1/c", "property": "Bader charges", "method": {"name": "r²SCAN+U (U = 1 eV on Pu), with Bader's analysis of the density", "program": "our DFT code", "known_error": "In our tests on over 100 crystals, our DFT code's and VASP's mean charges of an element differed by 0.01 e in the median, and by about 0.3 e at most, in perchlorates, where our DFT code's match a calculation with all the electrons."}, "notes": ["A Bader charge is not an oxidation state: in a salt it's usually smaller, and in an alloy it also counts how the atoms share the space.", "Our own script averages the atoms' charges, and gives any maximum of the density on a bond between two like atoms of a non-metal or metalloid to those atoms.", "The values leave out spin–orbit coupling.", "The remaining notes are on the crystal's structure and ground state.", "r²SCAN+U can choose the wrong magnetic order, or give one to a crystal that really has none."], "caution": "The crystal's structure or ground state is in some doubt; see the notes after the results.", "values": {"mean_charges_e": {"Tl": 0.73, "Pu": 2.09, "Br": -0.59}, "mean_basin_volumes_Å3": {"Tl": 32.6, "Pu": 19.1, "Br": 39.8}}, "structure": {"cell": {"a": 7.383, "b": 8.435, "c": 12.626, "beta": 123.66}, "sites": [["Tl", "4e", 0.2768, 0.0901, 0.7475], ["Pu", "2a", 0, 0, 0], ["Br", "4e", 0.16, 0.0293, 0.2553], ["Br", "4e", 0.2165, 0.7149, 0.0432], ["Br", "4e", 0.355, 0.1752, 0.0463]], "relaxed_in": "r²SCAN+U (U = 1 eV on Pu)", "starting_structure": "a calculated one from the Alexandria database"}, "ground_state": {"method": "r²SCAN+U", "program": "our DFT code", "energy_above_hull_meV_per_atom": 7, "magnetic_order": "ferromagnetic"}, "notes_on_the_results": {"notes": ["The remaining notes are on the crystal's structure and ground state.", "The ground state's moments on plutonium are the spins alone, without the orbital moments that spin–orbit coupling brings. The real moments on plutonium, and their order, may be quite different, or they may vanish.", "The spins lie 7.4 Å or more apart and hardly couple, so they would be paramagnetic at all but the lowest temperatures."]}, "run_times": {"this_property": ["Our DFT code, r²SCAN+U single point with Bader charges (18 atoms, 72 k-points, spin-polarised): 74 s on 16 vCPUs (AMD EPYC)."]}}